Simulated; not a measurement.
{"formula": "C17H13NOS2", "space_group": "P-1", "property": "band gap", "method": {"name": "HSE06, without phonons or spin–orbit coupling, but for the values that name the coupling", "program": "dft", "known_error": ""}, "notes": ["HSE06's band edges were sought on its k-mesh, at points where the ground state's bands lie at or near their edges, and where its own levels pointed to a narrower gap. So a place that symmetry doesn't fix is usually taken from those bands, and is only rough.", "Coordinates of k are in the reciprocal axes of the conventional cell."], "values": {"band_gap_eV": 2.5, "gap_type": "indirect", "valence_top_at": "zone-boundary point k = (0, 0.5, 0.5)", "conduction_bottom_at": "Γ", "least_direct_gap_eV": 2.63, "least_direct_gap_at": "near k = (0.05, 0.25, −0.45)", "band_gap_with_spin_orbit_eV": 2.5}, "structure": {"cell": {"a": 6.054, "b": 10.504, "c": 11.524, "alpha": 83.89, "beta": 77.44, "gamma": 74.29}, "sites": [["C", "2i", -0.0061, 0.3665, 0.1467], ["C", "2i", 0.0664, 0.7426, 0.0137], ["C", "2i", 0.0698, 0.2447, 0.4107], ["C", "2i", 0.0952, 0.5792, 0.7315], ["C", "2i", 0.1411, 0.696, 0.8995], ["C", "2i", 0.1451, 0.2725, 0.9177], ["C", "2i", 0.2049, 0.3826, 0.0772], ["C", "2i", 0.2091, 0.4366, 0.3766], ["C", "2i", 0.2348, 0.217, 0.4927], ["C", "2i", 0.2589, 0.1075, 0.567], ["C", "2i", 0.2802, 0.3355, 0.9633], ["C", "2i", 0.2895, 0.913, 0.2478], ["C", "2i", 0.3449, 0.0068, 0.1596], ["C", "2i", 0.3524, 0.971, 0.7439], ["C", "2i", 0.4023, 0.0688, 0.6562], ["C", "2i", 0.4136, 0.8755, 0.3391], ["C", "2i", 0.4763, 0.9352, 0.8353], ["H", "2i", 0.123, 0.4718, 0.7364], ["H", "2i", 0.1728, 0.7907, 0.0495], ["H", "2i", 0.1496, 0.0426, 0.5602], ["H", "2i", 0.1469, 0.8694, 0.2464], ["H", "2i", 0.2037, 0.2363, 0.8288], ["H", "2i", 0.2593, 0.6039, 0.6904], ["H", "2i", 0.2149, 0.9247, 0.739], ["H", "2i", 0.306, 0.7071, 0.8452], ["H", "2i", 0.2478, 0.0369, 0.0882], ["H", "2i", 0.308, 0.4342, 0.1116], ["H", "2i", 0.3601, 0.8059, 0.4086], ["H", "2i", 0.4431, 0.3498, 0.9089], ["H", "2i", 0.4358, 0.8613, 0.9036], ["O", "2i", 0.0522, 0.8246, 0.6042], ["N", "2i", 0.0662, 0.3683, 0.3501], ["S", "2i", 0.242, 0.5829, 0.3205], ["S", "2i", 0.3661, 0.3477, 0.482]], "relaxed_in": "r²SCAN+rVV10", "starting_structure": "a measured one from the Crystallography Open Database"}, "ground_state": {"method": "r²SCAN+rVV10", "program": "dft", "energy_above_hull_meV_per_atom": 191, "band_gap_eV": 1.9, "magnetic_order": "none"}, "notes_on_the_results": {"notes": ["Spin–orbit coupling doesn't change the gap in r²SCAN on this structure, and so is taken not to change HSE06's.", "The remaining notes are on the crystal's structure and ground state.", "Its volume ends 7% smaller than in the measured structure from which it began. The calculation leaves out thermal and zero-point expansion."]}, "run_times": {"this_property": ["HSE06 single point with band energies (68 atoms, 16 k-points, bands at 6 k-points): 44 s on 32 vCPUs (Intel Xeon).", "r²SCAN single point, 2 runs (68 atoms): 9 s (16 k-points) and 60 s (72 k-points) on 16 vCPUs (Intel Xeon).", "r²SCAN single point with band energies, 3 runs (68 atoms, 16 k-points): from 20 s (bands at 15 k-points) to 46 s (bands at 67 k-points) on 16 vCPUs, summing to 95 s.", "r²SCAN+SOC single point with band energies (68 atoms, 16 k-points, with a search for the band edges over many further k-points): 51 s on 16 vCPUs (Intel Xeon).", "Together these used 81 vCPU-minutes.", "Of these, the runs added for a study of the band edges with spin–orbit coupling (methods run: r²SCAN, r²SCAN+SOC) used 57 vCPU-minutes.", "A calculation may also rest on runs that weren't added for it."]}}